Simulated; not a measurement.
{"formula": "Y2Cu2O5", "space_group": "Pna2_1", "property": "piezoelectric response", "method": {"name": "r²SCAN, from the Berry phases and stresses of strained cells, the Born charges and the vibrations at Γ, at 0 K, with those charges from Berry phases, and with the electronic permittivity in HSE06, in its magnetic order", "program": "dft", "known_error": "In our tests of r²SCAN on three crystals like wurtzite, d₃₃ was 2 to 20% from the measured one, and a soft crystal's coefficients, or those whose electrons' and atoms' parts largely cancel, can be much further off; none of those tests was on a magnet."}, "notes": ["Perturbation theory here doesn't take r²SCAN with spin, so the electronic permittivity, on which k² and g rest in part, is HSE06's. In our tests HSE06's electronic permittivity was 5% below the measured one in MnO, and 7 to 25% below PBEsol+U's in four oxides.", "The coefficients are the independent ones of one domain, in Voigt's notation, with x along a and y in the plane of a and b. e is for a held strain, and d for a free crystal.", "The remaining notes are on the crystal's structure and ground state.", "r²SCAN can choose the wrong magnetic order, or give one to a crystal that really has none."], "caution": "Some of these results are doubtful; see the notes after them.", "structure": {"cell": {"a": 10.804, "b": 3.506, "c": 12.451}, "sites": [["Y", "4a", 0.0429, 0.2203, 0], ["Y", "4a", 0.2074, 0.2194, 0.3281], ["Cu", "4a", 0.0116, 0.34, 0.7161], ["Cu", "4a", 0.2378, 0.1556, 0.6125], ["O", "4a", 0.075, 0.7264, 0.3545], ["O", "4a", 0.0725, 0.2775, 0.5666], ["O", "4a", 0.1248, 0.3467, 0.1641], ["O", "4a", 0.1754, 0.7234, 0.9743], ["O", "4a", 0.1768, 0.2164, 0.7625]], "relaxed_in": "r²SCAN", "starting_structure": "a measured one from the Crystallography Open Database"}, "values": {"largest_longitudinal_e_C_per_m2": 0.08, "largest_longitudinal_d_pC_per_N": 0.2, "largest_shear_d_pC_per_N": 0.5, "size_of_hydrostatic_d_pC_per_N": 0.8, "largest_longitudinal_g_mV_m_per_N": 2.1, "largest_thickness_coupling_k2_percent": 0.0, "largest_shear_thickness_coupling_k2_percent": 0.0, "largest_clamped_film_e31f_C_per_m2": 0.11, "largest_harvesting_figure_GPa": 0.1, "e_C_per_m2": {"e15": 0.0, "e24": -0.01, "e31": 0.15, "e32": 0.08, "e33": 0.08}, "d_pC_per_N": {"d15": -0.1, "d24": -0.2, "d31": 0.7, "d32": 0.1, "d33": 0.0}, "elastic_constants_GPa": {"C11": 222, "C12": 76.6, "C13": 110, "C22": 196, "C23": 86.4, "C33": 217, "C44": 49.6, "C55": 70.7, "C66": 34.1}}, "ground_state": {"method": "r²SCAN", "program": "dft", "energy_above_hull_meV_per_atom": 31, "magnetic_order": "antiferromagnetic"}, "notes_on_the_results": {"notes": ["The longitudinal e is largest in size along (x, y, z) = (0.53, 0.00, 0.85), at +0.08 C/m². Of that, −0.01 comes from the electrons with the atoms held, and +0.09 from the atoms' shifts, to which the vibration at 72 cm⁻¹ (41% Y, 37% Cu and 22% O, by kinetic energy) gives +0.13.", "A plate's most nearly longitudinal thickness vibration has a coupling k² of under 0.1%, however the plate is cut. A shear thickness vibration's k² is under 0.1% in any cut.", "In a film that its substrate holds in the plane, the transverse coefficient e₃₁,f, which is the charge on its faces for a stretch in the plane, is up to 0.11 C/m² in size, with the film's normal along c. With that normal, e₃₁,f is +0.11 C/m² for a stretch along (x, y, z) = (1.00, 0.00, 0.00), against +0.04 for one across that. Of the +0.11, 0.00 comes from the electrons with the atoms held, and +0.11 from the atoms' shifts, to which the vibration at 72 cm⁻¹ (41% Y, 37% Cu and 22% O, by kinetic energy) gives +0.29. The harvesting figure e₃₁,f²/ε is up to 0.1 GPa, with the normal along c, where the film's relative permittivity is 13.2.", "In size, the largest longitudinal d is 0.2 pC/N, along (x, y, z) = (0.83, 0.00, 0.56). The largest voltage coefficient g of a plate with electrodes on its faces, which is d over the free crystal's permittivity, both along its normal, is 2.1 mV m/N, along (x, y, z) = (0.84, 0.00, 0.54). The largest shear coefficient of any cut is 0.5 pC/N in size, with the field along (x, y, z) = (0.59, 0.00, 0.81), and the shear in a plane that contains the field. The hydrostatic coefficient, which is the polarisation that an equal pressure on all sides gives, is 0.8 pC/N in size. For a field along the polar axis, in whichever sense gives the larger result, the least of the three principal strain coefficients is 0.0 pC/N. That is no further from zero than its error of 0.8 pC/N, so its sign isn't settled.", "For comparison, the crystal was relaxed again and calculated wholly in PBEsol, with a U of 7 eV on Cu. Its volume there is 1.1% smaller. That gives a largest longitudinal e of 0.07 C/m² and d of 0.2 pC/N. That relaxation, and any run in PBEsol with phonons or Berry phases, count in this record's times, but not in its values.", "The remaining notes are on the crystal's structure and ground state.", "Without a U, the gap in r²SCAN of a compound with moments on an open d shell can be several times too narrow."]}, "run_times": {"this_property": ["r²SCAN finite-difference Γ-point phonons with their ground state (36 atoms, 60 k-points, spin-polarised): 3.9 h on 16 vCPUs (AMD EPYC).", "r²SCAN single point with Berry-phase polarisation, 62 runs (36 atoms, spin-polarised): from 7.1 min (90 k-points) to 20 min (132 k-points) on 16 vCPUs (AMD EPYC), summing to 13 h.", "HSE06 single point (36 atoms, 20 k-points, spin-polarised): 3.4 min on 16 vCPUs (AMD EPYC).", "HSE06 DFPT permittivity and Born charges with their ground state (36 atoms, 20 k-points, spin-polarised): 71 min on 32 vCPUs (AMD EPYC).", "PBEsol+U single point, 2 runs (36 atoms, 24 k-points, spin-polarised): 64 to 74 s each on 4 vCPUs (AMD EPYC).", "PBEsol+U single point (36 atoms, 108 k-points, spin-polarised): 65 s on 16 vCPUs (AMD EPYC).", "PBEsol+U search for the lowest filling of the orbitals (36 atoms, 6 k-points, spin-polarised, light settings): 65 s on 4 vCPUs (AMD EPYC).", "PBEsol+U relaxation (36 atoms, 24 k-points, spin-polarised, 5 steps): 49 s on 16 vCPUs (AMD EPYC).", "PBEsol+U single point with band energies, 3 runs (36 atoms, 108 k-points, spin-polarised): from 80 s (bands at 20 k-points) to 1.9 min (bands at 62 k-points) on 16 vCPUs (AMD EPYC), summing to 4.8 min.", "PBEsol+U DFPT Γ-point phonons, permittivity and Born charges with their ground state (36 atoms, 40 k-points, 160-point k-mesh for the field's response in a reduced basis, spin-polarised): 1.9 h on 32 vCPUs (AMD EPYC).", "PBEsol+U single point with Berry-phase polarisation, 7 runs (36 atoms, 90 k-points, spin-polarised): 6.4 to 9.4 min each on 16 vCPUs (AMD EPYC), summing to 58 min.", "Together these used 381 vCPU-hours."]}}